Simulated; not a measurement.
{"material": "HfO2 with Zr on 50% of the cation sites, with the dopants filling adjacent cation planes in turn, normal to the polar phase's c axis, stress-free", "series": ["HfO2 with n Zr on cation sites, in a cell of 32 formula units, with the dopants filling adjacent cation planes in turn, normal to the polar phase's c axis, stress-free: the number n changes", "HfO2 with 16 Zr on cation sites, in a cell of 32 formula units, stress-free: the dopants' arrangement changes"], "method": "Plane-wave PAW DFT in our DFT code, with static nuclei, in a neutral periodic cell of 32 formula units, Hf16Zr16O64. Structures were searched with the learned potential PET-MAD, which also proposed the steps, and relaxed on r²SCAN+rVV10's forces at the k-point (¼, ¼, ¼). Values in r²SCAN, PBEsol and LDA are each relaxed again in that functional, on its own lattice, and HSE06's are single points on the r²SCAN+rVV10 structures. Energies, gaps and charges are taken on four k-points that include Γ, after a search for lower electronic states, which also tries spin in the main method, and in the others if the gap is narrow. A gap is between the last filled and the first empty level there, a defect's included. The smooth cutoff is centred at 570 eV, or 510 eV in HSE06. The cell's edges are free and its angles held. The polar phase's long axis is a, its polar and spacer layers alternate along b, and its polar axis is c. Space groups are those of the pure oxides. The starting state was tested for a plateau by relaxing its atoms further, towards 0.001 eV/Å, and then its cell if they moved, and any fall of over 0.5 meV per formula unit was kept. The reversed states and any minimum on a route weren't tested so. Coordinations are Hoppe's effective ones, with their weighted bond lengths. The dopants' and vacancies' sites aren't searched again in the reversed state, so it can differ in energy. Uniform reversal is a climbing elastic band on which the rows of anions along c are held in step, as is the ions' net shift along a and b. The atoms are otherwise free. A barrier is its top over the starting state. That top wasn't tested for a second unstable direction, so a lower way may lie beside it. The polarisation is half the charge that a reversal moves along c, by Berry phases. Those phases, and the images' and the reversed state's energies, are at (¼, ¼, ¼). The steepest slope is the field along c at which the band's own path would run downhill throughout. Nothing is relaxed in a field, so it only estimates the intrinsic coercive field. Real films switch by nuclei and moving walls, at lower fields. The free path holds no atoms, and its barrier depends on the cell's size. It was searched with PET-MAD, on which its way between the saddles rests. The other methods have only the saddle that is highest in the main one.", "known_errors": ["The checks against measurements give mean differences, for r²SCAN+rVV10 unless another method is named. Our marks were set beforehand. A value's is in brackets, and changes between compositions or stresses have to be within 50% of their size, with 80% going the right way.", "The polarisation by the tetragonal route, against spontaneous ones inferred from Y-doped HfO2 films: 12% off on 3 values (mark 20%). This met our marks.", "That polarisation, against √3 times the remanent one of (111) HfO2 films with Ce, Y or Zr: 2.1 times as large on 5 values (mark 20%); the changes are 46% off; 2 of 2 go the right way. This missed our marks. A remanent value counts only the part of a film that is polar and switches.", "The steepest slope of a uniform reversal's energy against its polarisation, on the route where it's least, against the coercive fields along c of (111) HfO2 films with Ce, Y or Zr: 7.7 times as large on 5 values (mark 50%). This missed our marks. Films switch by nuclei and moving walls.", "Barriers have no measured values. Other dopants weren't checked, nor the effects of vacancies or strain.", "VASP's r²SCAN+rVV10 differs by 4% on 22 barriers (of 74 meV per formula unit on average).", "In undoped crystals, on 24 barriers (of 106 meV per formula unit on average), the differences from the RPA are 5% for r²SCAN+rVV10, 7% for r²SCAN, 5% for PBEsol, 9% for LDA and 12% for HSE06.", "The free path is searched twice, the second time harder, and the lower sound one is kept. ", "Our DFT code warns that the Berry phases' mesh is coarse, but 2×2×4 k-points changed 15 polarisations by 0.3% at most.", "Another quasi-random arrangement of the dopants changed 48 uniform barriers by 11% on average, and 37 meV per formula unit at most."], "starting_state": {"r²SCAN+rVV10": {"a_b_c_A": [5.25, 5.04, 5.063], "volume_per_cation_site_A3": 33.49, "by_element": {"Zr": {"coordination": 6.8, "bond_A": 2.145, "bader_charge_e": 2.69}, "Hf": {"coordination": 6.8, "bond_A": 2.134, "bader_charge_e": 2.73}, "O": {"coordination": 3.4, "bond_A": 2.138, "bader_charge_e": -1.36}}, "mean_anion_shifts_from_fluorite_A": {"tetragonal_along_a": 0.354, "polar_along_c": 0.287, "antipolar_along_c": 0.283}}, "gap_eV": {"r²SCAN+rVV10": 4.5, "HSE06": 5.63}}, "uniform_reversal": {"by the tetragonal structure": {"motion": "The threefold oxygens go back through their fluorite sites, and the same layers end polar.", "barrier_meV_per_formula_unit": {"r²SCAN+rVV10": 61.3, "r²SCAN": 60.7, "PBEsol": 58.4, "LDA": 54.8, "HSE06": 59.5}, "polarisation_uC_per_cm2": {"r²SCAN+rVV10": 53.7, "r²SCAN": 51.9, "PBEsol": 54.4, "LDA": 56.6}, "steepest_slope_as_a_field_there_and_back_MV_per_cm": {"r²SCAN+rVV10": [14.8, 14.7], "r²SCAN": [14.0, 14.1], "PBEsol": [14.2, 14.1], "LDA": [14.5, 14.5]}, "reversed_state's_energy_meV_per_formula_unit": {"r²SCAN+rVV10": 0.0, "r²SCAN": 0.0, "PBEsol": 0.0, "LDA": 0.0}, "r²SCAN+rVV10": {"tetragonal_minimum": "yes", "anions'_mean_travel_against_the_cations_A": 0.573, "effective_charge_of_an_anion_over_that_travel_e": -1.96, "images": {"charge_switched_uC_per_cm2": [0.0, 7.2, 14.0, 21.9, 33.2, 40.3, 53.9, 67.5, 74.5, 85.6, 93.5, 100.3, 107.4], "energy_meV_per_formula_unit": [0.0, 8.5, 27.8, 49.8, 61.3, 58.7, 53.9, 58.8, 61.3, 49.7, 27.8, 8.4, 0.0], "largest_force_left_eV_per_A": 0.03}}, "top": {"r²SCAN+rVV10": {"a_b_c_A": [5.215, 5.069, 5.073], "volume_per_cation_site_A3": 33.52, "by_element": {"Zr": {"coordination": 6.5, "bond_A": 2.144, "bader_charge_e": 2.7}, "Hf": {"coordination": 6.3, "bond_A": 2.122, "bader_charge_e": 2.74}, "O": {"coordination": 3.2, "bond_A": 2.133, "bader_charge_e": -1.36}}, "mean_anion_shifts_from_fluorite_A": {"tetragonal_along_a": 0.292, "polar_along_c": 0.101, "antipolar_along_c": 0.067}}, "gap_eV": {"r²SCAN+rVV10": 4.84, "HSE06": 5.99}}}, "with the layers changing roles": {"motion": "The spacer layers turn polar as the polar ones turn into spacers. Halfway is the Pbcn structure, or the tetragonal one where the antipolar shift vanishes.", "barrier_meV_per_formula_unit": {"r²SCAN+rVV10": 95.7, "r²SCAN": 66.7, "PBEsol": 95.2, "LDA": 143.6, "HSE06": 53.0}, "HSE06_along_the_band": {"about": "The r²SCAN+rVV10 top is image 8, where the start is 0. HSE06 was run on each inner image whose r²SCAN+rVV10 energy over the start is positive and exceeds 80% of HSE06's at that top, and its highest counts as its top. Its own path wasn't relaxed.", "energy_by_image_meV_per_formula_unit": {"2": 34.7, "3": 52.7, "4": 47.4, "5": 31.5, "6": 18.2, "7": 31.5, "8": 47.5, "9": 53.0, "10": 35.5}}, "another_way": "In r²SCAN+rVV10 this band keeps an antipolar shift halfway, as the Pbcn structure does. A second band to the same state, begun by the tetragonal structure, has a barrier of 61.3 meV per formula unit. So this route's other values aren't for the lowest way to that state.", "polarisation_uC_per_cm2": {"r²SCAN+rVV10": 53.7, "r²SCAN": 51.9, "PBEsol": 54.4, "LDA": 56.6}, "steepest_slope_as_a_field_there_and_back_MV_per_cm": {"r²SCAN+rVV10": [17.0, 16.9], "r²SCAN": [13.4, 13.7], "PBEsol": [16.7, 16.6], "LDA": [21.6, 21.6]}, "reversed_state's_energy_meV_per_formula_unit": {"r²SCAN+rVV10": 0.0, "r²SCAN": 0.0, "PBEsol": 0.0, "LDA": 0.0}, "antipolar_shift_near_halfway_A": {"r²SCAN+rVV10": 0.39, "r²SCAN": 0.4, "PBEsol": 0.39, "LDA": 0.36}, "r²SCAN+rVV10": {"anions'_mean_travel_against_the_cations_A": 0.573, "effective_charge_of_an_anion_over_that_travel_e": -1.96, "images": {"charge_switched_uC_per_cm2": [0.0, 10.5, 21.8, 32.5, 43.2, 49.0, 53.7, 58.3, 64.4, 74.7, 85.5, 97.0, 107.5], "energy_meV_per_formula_unit": [0.0, 15.4, 53.1, 84.5, 95.9, 92.0, 88.1, 91.9, 95.9, 85.4, 54.3, 15.7, 0.0], "largest_force_left_eV_per_A": 0.03}}, "top": {"r²SCAN+rVV10": {"a_b_c_A": [5.554, 5.011, 5.149], "volume_per_cation_site_A3": 35.83, "by_element": {"Zr": {"coordination": 5.8, "bond_A": 2.101, "bader_charge_e": 2.7}, "Hf": {"coordination": 5.8, "bond_A": 2.08, "bader_charge_e": 2.74}, "O": {"coordination": 2.9, "bond_A": 2.09, "bader_charge_e": -1.36}}, "mean_anion_shifts_from_fluorite_A": {"tetragonal_along_a": 0.498, "polar_along_c": -0.065, "antipolar_along_c": 0.32}}, "gap_eV": {"r²SCAN+rVV10": 5.11, "HSE06": 6.28}}}, "across the cation planes": {"motion": "The threefold oxygens go on through a plane of cations, by the Pbcm structure. That moves charge the opposite way to the other two routes.", "barrier_meV_per_formula_unit": {"r²SCAN+rVV10": 148.4, "r²SCAN": 162.2, "PBEsol": 152.6, "LDA": 148.4, "HSE06": 181.9}, "polarisation_uC_per_cm2": {"r²SCAN+rVV10": 67.4, "r²SCAN": 68.5, "PBEsol": 67.0, "LDA": 66.8}, "steepest_slope_as_a_field_there_and_back_MV_per_cm": {"r²SCAN+rVV10": [15.6, 15.6], "r²SCAN": [16.5, 16.5], "PBEsol": [16.1, 16.1], "LDA": [16.2, 16.2]}, "reversed_state's_energy_meV_per_formula_unit": {"r²SCAN+rVV10": 0.0, "r²SCAN": 0.0, "PBEsol": 0.0, "LDA": 0.0}, "r²SCAN+rVV10": {"anions'_mean_travel_against_the_cations_A": 0.692, "effective_charge_of_an_anion_over_that_travel_e": -2.03, "images": {"charge_switched_uC_per_cm2": [0.0, 8.2, 18.9, 32.9, 49.6, 67.3, 85.1, 101.8, 115.8, 126.6, 134.8], "energy_meV_per_formula_unit": [0.0, 9.0, 37.8, 83.0, 129.0, 148.3, 128.9, 82.9, 37.6, 8.9, 0.0], "largest_force_left_eV_per_A": 0.03}}, "top": {"r²SCAN+rVV10": {"a_b_c_A": [5.281, 4.993, 4.949], "volume_per_cation_site_A3": 32.63, "by_element": {"Zr": {"coordination": 6.1, "bond_A": 2.122, "bader_charge_e": 2.68}, "Hf": {"coordination": 6.1, "bond_A": 2.116, "bader_charge_e": 2.72}, "O": {"coordination": 3.0, "bond_A": 2.105, "bader_charge_e": -1.35}}, "mean_anion_shifts_from_fluorite_A": {"tetragonal_along_a": 0.371, "polar_along_c": 0.619, "antipolar_along_c": 0.619}}, "gap_eV": {"r²SCAN+rVV10": 4.67, "HSE06": 5.68}}}}, "easiest_uniform_route": {"r²SCAN+rVV10": "by the tetragonal structure or with the layers changing roles (within 2 meV)", "note": "r²SCAN+rVV10 counts the second band with the layers changing roles. The other methods have only the first bands."}, "lowest_free_path_found": {"search": "PET-MAD relaxed 14 paths, towards 3 reversed states. The one that was kept, by its r²SCAN+rVV10 top, began as the route across the cation planes, taken by single rows of oxygen. It has 5 high summits in PET-MAD, of which r²SCAN+rVV10 refined 2. No path began from the second, lower band with the layers changing roles, which might have led to a lower one.", "barrier_meV_per_formula_unit": {"r²SCAN+rVV10": 56.7, "r²SCAN": 61.4, "PBEsol": 56.4, "LDA": 56.0}, "PET-MAD": {"deepest_well_on_the_way_under_both_polar_states_meV_per_formula_unit": 15}, "r²SCAN+rVV10": {"barrier_eV_per_cell": 1.81, "barrier_over_the_lowest_uniform_one": 0.92, "rows_of_oxygen_at_the_top": {"under a fifth of the way": 4, "on their way": 4, "over four fifths of the way": 0}}, "top": {"r²SCAN+rVV10": {"a_b_c_A": [5.246, 5.01, 5.052], "volume_per_cation_site_A3": 33.2, "by_element": {"Zr": {"coordination": 6.7, "bond_A": 2.142, "bader_charge_e": 2.69}, "Hf": {"coordination": 6.7, "bond_A": 2.131, "bader_charge_e": 2.73}, "O": {"coordination": 3.4, "bond_A": 2.133, "bader_charge_e": -1.35}}, "mean_anion_shifts_from_fluorite_A": {"tetragonal_along_a": 0.355, "polar_along_c": 0.455, "antipolar_along_c": 0.456}}, "gap_eV": {"r²SCAN+rVV10": 4.58, "HSE06": 5.7}}}, "changes": {"from": "HfO2 with Zr on 50% of the cation sites, stress-free", "the barrier to uniform reversal by the tetragonal structure, in meV per formula unit": {"r²SCAN+rVV10": -0.9, "r²SCAN": -0.4, "PBEsol": -0.8, "LDA": -2.1, "HSE06": 0.1, "methods_agree_on_the_sign": "too close to tell"}, "the barrier to uniform reversal with the layers changing roles, in meV per formula unit": {"r²SCAN+rVV10": -3.2, "r²SCAN": -3.9, "PBEsol": -2.5, "LDA": -1.6, "HSE06": -1.6, "methods_agree_on_the_sign": "too close to tell"}, "the barrier to uniform reversal across the cation planes, in meV per formula unit": {"r²SCAN+rVV10": 0.5, "r²SCAN": 0.7, "PBEsol": 0.3, "LDA": 0.3, "HSE06": 0.4, "methods_agree_on_the_sign": "too close to tell"}, "the barrier on the lowest free path found, in meV per formula unit": {"r²SCAN+rVV10": -0.1, "r²SCAN": 0.0, "PBEsol": 0.1, "LDA": 0.2, "HSE06": 0.1, "methods_agree_on_the_sign": "too close to tell"}, "the polarisation that reverses by the tetragonal structure, in μC/cm²": {"r²SCAN+rVV10": -0.1, "r²SCAN": -0.1, "PBEsol": -0.1, "LDA": -0.1, "methods_agree_on_the_sign": "too close to tell"}, "the polarisation that reverses across the cation planes, in μC/cm²": {"r²SCAN+rVV10": 0.1, "r²SCAN": 0.0, "PBEsol": 0.1, "LDA": 0.1, "methods_agree_on_the_sign": "too close to tell"}}, "r²SCAN+rVV10_structure_at_the_top_by_the_tetragonal_structure": {"cell_A": [[10.429, 0.0, 0.0], [0.0, 10.138, 0.0], [0.0, 0.0, 10.146]], "fractional_positions": {"Zr": "0.0052 0.0013 0.0124; 0.9974 0.2491 0.2634; 0.0052 0.5013 0.0124; 0.9974 0.7491 0.2634; 0.2474 0.0011 0.2634; 0.2552 0.2489 0.0124; 0.2474 0.5011 0.2634; 0.2552 0.7489 0.0124; 0.5052 0.0013 0.0124; 0.4974 0.2491 0.2634; 0.5052 0.5013 0.0124; 0.4974 0.7491 0.2634; 0.7474 0.0011 0.2633; 0.7552 0.2489 0.0124; 0.7474 0.5011 0.2633; 0.7552 0.7489 0.0124", "Hf": "0.0045 0.0028 0.5122; 0.9929 0.2469 0.7611; 0.0045 0.5028 0.5122; 0.9928 0.7469 0.7611; 0.2428 0.0033 0.7611; 0.2545 0.2475 0.5123; 0.2428 0.5033 0.7611; 0.2545 0.7475 0.5123; 0.5045 0.0028 0.5122; 0.4929 0.2469 0.7611; 0.5045 0.5028 0.5122; 0.4929 0.7469 0.7611; 0.7428 0.0033 0.7611; 0.7545 0.2474 0.5122; 0.7428 0.5033 0.7611; 0.7545 0.7474 0.5122", "O": "0.1500 0.1297 0.1411; 0.1030 0.1303 0.3917; 0.1459 0.1332 0.6399; 0.1008 0.1326 0.8892; 0.0961 0.3827 0.1519; 0.1555 0.3835 0.4039; 0.0880 0.3877 0.6552; 0.1607 0.3875 0.9035; 0.1500 0.6297 0.1411; 0.1030 0.6303 0.3917; 0.1459 0.6332 0.6399; 0.1008 0.6326 0.8892; 0.0961 0.8827 0.1519; 0.1555 0.8835 0.4039; 0.0880 0.8877 0.6552; 0.1607 0.8875 0.9035; 0.4000 0.1202 0.1413; 0.3530 0.1196 0.3921; 0.3959 0.1167 0.6403; 0.3507 0.1172 0.8895; 0.3461 0.3672 0.1522; 0.4055 0.3665 0.4041; 0.3379 0.3621 0.6556; 0.4107 0.3623 0.9038; 0.4000 0.6202 0.1414; 0.3530 0.6196 0.3921; 0.3959 0.6167 0.6403; 0.3507 0.6172 0.8895; 0.3461 0.8672 0.1522; 0.4055 0.8665 0.4041; 0.3379 0.8621 0.6556; 0.4107 0.8623 0.9038; 0.6500 0.1297 0.1410; 0.6030 0.1303 0.3917; 0.6459 0.1332 0.6399; 0.6008 0.1326 0.8892; 0.5961 0.3827 0.1519; 0.6555 0.3835 0.4039; 0.5880 0.3877 0.6552; 0.6606 0.3875 0.9035; 0.6500 0.6297 0.1410; 0.6030 0.6303 0.3917; 0.6459 0.6332 0.6399; 0.6008 0.6326 0.8892; 0.5961 0.8827 0.1519; 0.6555 0.8835 0.4039; 0.5880 0.8877 0.6552; 0.6606 0.8875 0.9035; 0.9000 0.1202 0.1413; 0.8530 0.1196 0.3920; 0.8959 0.1167 0.6402; 0.8507 0.1172 0.8895; 0.8461 0.3672 0.1521; 0.9055 0.3665 0.4041; 0.8379 0.3622 0.6555; 0.9107 0.3623 0.9037; 0.9000 0.6202 0.1413; 0.8530 0.6196 0.3920; 0.8959 0.6167 0.6402; 0.8507 0.6172 0.8894; 0.8461 0.8672 0.1521; 0.9055 0.8665 0.4041; 0.8379 0.8622 0.6555; 0.9107 0.8623 0.9037"}}, "run_times": ["tighter r²SCAN+rVV10 relaxations of the phases in our DFT code, 5 runs (96 atoms): 67 to 81 s each on 8 vCPUs (AMD EPYC, Intel Xeon).", "one route's r²SCAN+rVV10 relaxations and elastic bands in our DFT code, with starts and steps from PET-MAD, 4 runs (96 atoms): 589 to 753 s each on 8 vCPUs (AMD EPYC, Intel Xeon).", "a search for paths with PET-MAD, and its r²SCAN+rVV10 saddles in our DFT code, 2 runs (96 atoms): 1,638 to 1,730 s each on 16 vCPUs (Intel Xeon).", "r²SCAN+rVV10 single points in our DFT code, with a search for lower electronic states and Bader charges (96 atoms): 1,984 s on 8 vCPUs (AMD EPYC).", "the phases, bands and saddle relaxed again in r²SCAN, in our DFT code, with steps from PET-MAD (96 atoms): 2,230 s on 8 vCPUs (Intel Xeon).", "tighter r²SCAN relaxations of the phases in our DFT code (96 atoms): 511 s on 8 vCPUs (Intel Xeon).", "r²SCAN single points in our DFT code, with a search for lower electronic states (96 atoms): 1,383 s on 8 vCPUs (Intel Xeon).", "the phases, bands and saddle relaxed again in PBEsol, in our DFT code, with steps from PET-MAD (96 atoms): 1,915 s on 8 vCPUs (Intel Xeon).", "tighter PBEsol relaxations of the phases in our DFT code (96 atoms): 233 s on 8 vCPUs (AMD EPYC).", "PBEsol single points in our DFT code, with a search for lower electronic states (96 atoms): 186 s on 8 vCPUs (AMD EPYC).", "the phases, bands and saddle relaxed again in LDA, in our DFT code, with steps from PET-MAD (96 atoms): 1,253 s on 8 vCPUs (AMD EPYC).", "tighter LDA relaxations of the phases in our DFT code (96 atoms): 680 s on 8 vCPUs (Intel Xeon).", "LDA single points in our DFT code, with a search for lower electronic states (96 atoms): 264 s on 8 vCPUs (Intel Xeon).", "HSE06 single points in our DFT code, with a search for lower electronic states (96 atoms): 2,441 s on 16 vCPUs (AMD EPYC).", "r²SCAN+rVV10 single points in our DFT code, with a search for lower electronic states and Berry phases (96 atoms): 2,325 s on 8 vCPUs (Intel Xeon).", "r²SCAN single points in our DFT code, with a search for lower electronic states and Berry phases (96 atoms): 2,201 s on 8 vCPUs (Intel Xeon).", "PBEsol single points in our DFT code, with a search for lower electronic states and Berry phases (96 atoms): 743 s on 8 vCPUs (Intel Xeon).", "LDA single points in our DFT code, with a search for lower electronic states and Berry phases (96 atoms): 782 s on 8 vCPUs (Intel Xeon).", "r²SCAN+rVV10 single points in our DFT code, with a search for lower electronic states (96 atoms): 317 s on 8 vCPUs (Intel Xeon).", "HSE06 single points in our DFT code, with a search for lower electronic states (96 atoms): 75 s on one H100."]}